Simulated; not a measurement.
{"formula": "BeSeO3·H2O", "space_group": "P2_12_12_1", "property": "Bader charges", "method": {"name": "r²SCAN, with Bader's analysis of the density", "program": "our DFT code", "known_error": "In our tests on over 100 crystals, our DFT code's and VASP's mean charges of an element differed by 0.01 e in the median, and by about 0.3 e at most, in perchlorates, where our DFT code's match a calculation with all the electrons."}, "notes": ["Sites are numbered by element in the order of the structure's list, and are given only where an element's atoms differ by 0.05 e or more.", "A Bader charge is not an oxidation state: in a salt it's usually smaller, and in an alloy it also counts how the atoms share the space.", "Our own script averages the atoms' charges, and gives any maximum of the density on a bond between two like atoms of a non-metal or metalloid to those atoms.", "The remaining notes are on the crystal's structure and ground state.", "The gap in r²SCAN is typically 20 to 30% too narrow, by our tests."], "values": {"mean_charges_e": {"Be": 1.77, "H": 0.66, "Se": 2.14, "O": -1.31}, "charges_of_unlike_sites_e": {"O1": -1.28, "O2": -1.29, "O3": -1.28, "O4": -1.37}, "mean_basin_volumes_Å3": {"Be": 1.4, "H": 1.6, "Se": 15.1, "O": 15.6}}, "structure": {"cell": {"a": 5.593, "b": 7.524, "c": 7.819}, "sites": [["Be", "4a", 0.114, 0.2383, 0.2323], ["H", "4a", 0.1325, 0.5918, 0.5588], ["H", "4a", 0.2269, 0.5381, 0.1845], ["Se", "4a", 0.2077, 0.0842, 0.5764], ["O", "4a", 0.091, 0.0874, 0.0836], ["O", "4a", 0.1614, 0.767, 0.2117], ["O", "4a", 0.21, 0.8302, 0.8841], ["O", "4a", 0.2336, 0.4152, 0.142]], "relaxed_in": "r²SCAN", "starting_structure": "a calculated one from the Materials Project"}, "ground_state": {"method": "r²SCAN", "program": "our DFT code", "energy_above_hull_meV_per_atom": 0, "magnetic_order": "none"}, "run_times": {"this_property": ["Our DFT code, r²SCAN single point with Bader charges (32 atoms, 120 k-points): 30 s on 16 vCPUs (AMD EPYC)."]}}